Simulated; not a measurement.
{"formula": "Mg2ScCr3S8", "space_group": "R-3m", "property": "surface energy and band edges", "of": {"face": "(0 1 -1 2)", "terminations": ["half a plane of Mg, with 2 S at 1.13 Å beneath it as cut", "half a plane of Mg, with S at 1.16 Å beneath it as cut"]}, "method": {"name": "r²SCAN on a slab, with HSE06 for the band edges that are marked so", "program": "dft", "known_error": "Magnets with a gap are untested, and on ten faces of other crystals ionisation energies were on average 0.8 eV too low in r²SCAN and 0.4 eV off in HSE06, and up to 1.7 and 1.1 too low."}, "notes": ["The slab was started in the crystal's magnetic order, and no other was tried at the face.", "The band edges are the crystal's own, and leave out the face's states in the gap, which either side may hold.", "The moments are sizes, for each element's outermost atoms, however deep those lie. Each is within a sphere whose radius is about 0.4 of its atom's shortest bond, so a change in that bond at the face changes the value by that alone.", "The cut leaves half of one plane on each side, and a face that ends in a whole plane can have very different values.", "The cut breaks 5.7 Cr–S (2.43 to 2.45 Å), 3.8 Mg–S (2.42 to 2.47 Å) and 1.9 Sc–S (2.55 Å) bonds per nm², for the two new faces together.", "The slab's two sides differ, so its energy and stress are their means, and any pair of numbers is in the order of the terminations.", "The slab's atoms weren't shaken in DFT, so any distortion that orders the orbitals at the face may have been missed. In our tests with a U on six faces whose ions have a choice of orbitals, shaking lowered two surface energies, by 12 and 23%.", "The slab is bare and stoichiometric. A learned potential (PET-OMat) chose its cut and starting positions, from which r²SCAN relaxed it, with its middle held. A reconstruction may have been missed.", "The remaining notes are on the crystal's structure and ground state.", "r²SCAN can choose the wrong magnetic order, or give one to a crystal that really has none."], "caution": "Some of these results are doubtful; see the notes after them.", "values": {"mean_surface_energy_J_per_m2": 0.67, "ionisation_energy_eV": [5.85, 6.13], "electron_affinity_eV": [3.98, 4.26], "ionisation_energy_hse06_eV": [6.21, 6.52], "electron_affinity_hse06_eV": [3.58, 3.89], "filled_surface_states_above_valence_top_eV": 0.32, "empty_surface_states_below_conduction_bottom_eV": 0.37, "mean_tensile_surface_stress_averaged_over_directions_N_per_m": 1.3, "outer_atoms_move_out_from_slab_middle_A": [{"Mg": -1.45}, {"Mg": -1.17}], "moment_within_spheres_of_topmost_atoms_μB": [{"Cr": 2.76}, {"Cr": 2.76}], "their_moment_within_spheres_in_the_crystal_μB": [{"Cr": 2.79}, {"Cr": 2.79}]}, "structure": {"cell": {"a": 7.28, "c": 17.864}, "sites": [["Mg", "6c", 0, 0, 0.3756], ["Sc", "3a", 0, 0, 0], ["Cr", "9d", 0.5, 0, 0.5], ["S", "6c", 0, 0, 0.2374], ["S", "18h", 0.1549, 0.8451, 0.0919]], "relaxed_in": "r²SCAN", "starting_structure": "a calculated one from the Materials Project", "slab": {"atoms": 84, "thickness_A": 15.5, "surface_cell": {"a": 7.28, "b": 14.58, "gamma": 90.0}}}, "ground_state": {"method": "r²SCAN", "program": "dft", "energy_above_hull_meV_per_atom": 21, "magnetic_order": "antiferromagnetic"}, "notes_on_the_results": {"notes": ["Relaxing forms new Mg–S bonds of 2.45 Å in place of severed ones.", "It moves Mg atoms by up to 2.4 Å, so the values are of a face that has rearranged, and may no longer end as it was cut.", "The surface stress isn't converged with thickness: a thinner slab gives 1.7 N/m.", "The remaining notes are on the crystal's structure and ground state.", "Without a U, the gap in r²SCAN of a compound with moments on an open d shell can be several times too narrow."]}, "run_times": {"this_property": ["The learned potential PET-OMat, first guess at the structure, which DFT may not use (28 atoms): 11 s on 4 vCPUs (AMD EPYC).", "The learned potential PET-OMat, screening and relaxations of candidate slabs, 4 runs: from 1.8 min (at most 96 atoms, 1 face) to 6.5 min (at most 200 atoms, 6 faces) on 16 vCPUs, summing to 15 min.", "r²SCAN single point, 19 runs (spin-polarised): from 26 s (56 atoms, 18 k-points) to 12 min (84 atoms, 32 k-points, cell with vacuum) on 16 vCPUs, summing to 58 min.", "r²SCAN single point, 2 runs (28 atoms, spin-polarised): 31 s (21 k-points) and 43 s (30 k-points) on 4 vCPUs (AMD EPYC).", "r²SCAN single point (140 atoms, 24 k-points, spin-polarised, cell with vacuum): 6.7 min on 32 vCPUs (Intel Xeon).", "r²SCAN relaxation in a fixed cell, 6 runs (spin-polarised, cell with vacuum): from 61 s (56 atoms, 6 k-points, 6 steps) to 4.3 min (112 atoms, 6 k-points, 6 steps) on 16 vCPUs (AMD EPYC), summing to 14 min.", "r²SCAN relaxation in a fixed cell (140 atoms, 10 k-points, spin-polarised, cell with vacuum, 6 steps): 4.9 min on 32 vCPUs (AMD EPYC).", "r²SCAN single point with band energies, 3 runs (spin-polarised, cell with vacuum): from 3.5 min (84 atoms, 6 k-points, bands at 17 k-points) to 11 min (140 atoms, 24 k-points, bands at 10 k-points) on 16 vCPUs (AMD EPYC), summing to 20 min.", "r²SCAN single point with band energies (28 atoms, 16 k-points, bands at 1 k-point, spin-polarised): 19 s on 4 vCPUs (AMD EPYC).", "HSE06 single point with band energies (28 atoms, 16 k-points, bands at 2 k-points, spin-polarised): 83 s on 16 vCPUs (AMD EPYC).", "HSE06 single point, 3 runs (spin-polarised, cell with vacuum): from 3.0 min (56 atoms, 2 k-points) to 9.2 min (84 atoms, 3 k-points) on 16 vCPUs, summing to 18 min.", "Together these used 40 vCPU-hours.", "These runs were for 5 cuts of its faces together."]}}